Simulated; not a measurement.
{"formula": "Gd2H2Br3Cl", "space_group": "P3m1", "property": "relaxed structure and formation energy", "method": {"name": "r²SCAN+rVV10", "program": "dft", "known_error": "On layered crystals in our tests, it missed measured formation enthalpies by 0.08 eV per atom and volumes by 1.9% on average. Its competing phases and elements may have used any of our builds. Put on one zero, their energies agreed within 0.13 meV per atom in nine of ten, but about one magnetic run in fifty ended in another state."}, "notes": ["A learned potential took the relaxation's first steps, and DFT finished it. No distortion of lower symmetry was looked for, except any that an order of spins or orbitals brings, so the crystal may be unstable against one.", "The hull is built from a list of measured and predicted phases of these elements, in the same method. Most of those were relaxed by a learned potential and then loosely by DFT, which in a few left the potential's cell as it was.", "The formation energy leaves out zero-point energy, which matters with so much hydrogen.", "A label such as Gd1 counts that element's sites, in the structure's order.", "Our list of phases has no other structure of this formula, so none was compared.", "Its gap is called direct or indirect in the zone of the magnetic cell, which is twice as large as the crystal's primitive cell and folds its bands.", "The gap of a halide in r²SCAN+rVV10 is typically 25 to 35% too narrow, by our tests.", "r²SCAN+rVV10 can choose the wrong magnetic order, or give one to a crystal that really has none."], "structure": {"cell": {"a": 3.843, "c": 13.713}, "sites": [["Gd", "1a", 0, 0, 0], ["Gd", "1a", 0, 0, 0.4882], ["H", "1b", "1/3", "2/3", 0.4896], ["H", "1c", "2/3", "1/3", -0.0001], ["Br", "1b", "1/3", "2/3", 0.1403], ["Br", "1b", "1/3", "2/3", 0.8596], ["Br", "1c", "2/3", "1/3", 0.6292], ["Cl", "1c", "2/3", "1/3", 0.3622]], "relaxed_in": "r²SCAN+rVV10", "before_relaxation": {"source": "a calculated one from the Open Quantum Materials Database", "space_group": "P3m1", "cell": {"a": 3.859, "c": 14.653}, "sites": [["Gd", "1a", 0, 0, 0], ["Gd", "1a", 0, 0, 0.4958], ["H", "1b", "1/3", "2/3", 0.4988], ["H", "1c", "2/3", "1/3", 0.0001], ["Br", "1b", "1/3", "2/3", 0.132], ["Br", "1b", "1/3", "2/3", 0.8685], ["Br", "1c", "2/3", "1/3", 0.6278], ["Cl", "1c", "2/3", "1/3", 0.3776]]}}, "values": {"formation_energy_eV_per_atom": -1.824, "energy_above_hull_meV_per_atom": 0, "cohesive_energy_eV_per_atom": 4.2, "band_gap_eV": 3.32, "gap_is_direct": false, "least_direct_gap_eV": 3.38, "density_g_per_cm3": 5.6, "volume_Å3_per_atom": 21.93, "magnetic_order": "antiferromagnetic", "kind_of_order_is_decided_in_this_method": true, "net_moment_μB_per_formula_unit": 0.0, "dimensions_of_bonding": 2, "is_polar": true, "nearest_neighbours_Å": {"Gd–H": 2.22, "Gd–Cl": 2.81, "H–Br": 2.93, "Gd–Br": 2.94}, "neighbours": {"Gd1": "3 H at 2.22 Å and 6 Br at 2.94 Å", "Gd2": "3 H at 2.22 Å, 3 Cl at 2.81 Å and 3 Br at 2.94 Å", "H1 and H2": "3 Gd at 2.22 Å", "Br1 and Br2": "3 Gd at 2.94 Å", "Br3": "3 H at 2.93 Å and 3 Gd at 2.94 Å", "Cl": "3 Gd at 2.81 Å"}, "shortest_distances_of_other_pairs_Å": {"Gd–Gd": 3.84}, "lowest_mixture_of_other_formulas": [{"formula": "GdHBr2", "space_group": "P6_3/mmc", "share_of_atoms": 0.75, "formation_energy_eV_per_atom": -1.738, "structure_is_by_analogy": true}, {"formula": "GdHCl2", "space_group": "P6_3/mmc", "share_of_atoms": 0.25, "formation_energy_eV_per_atom": -2.084, "structure_is_from": "OQMD"}], "energy_above_that_mixture_meV_per_atom": 0}, "notes_on_the_results": {"notes": ["Through its 3 H and 6 Br, Gd1 shares faces with 6 Gd. Through its 3 H, 3 Br and 3 Cl, Gd2 shares faces with 6 Gd.", "The strongest bonds, judged by their lengths, form layers, and the shortest contact between those is Br–Cl at 3.77 Å.", "The formation energy is relative to ferromagnetic hcp Gd, H₂ molecules, solid Br₂ and Cl₂ molecules."]}, "run_times": {"relaxation_and_ground_state": ["The learned potential PET-OMat, first guess at the structure, which DFT may not use (8 atoms): 9 s on 4 vCPUs (AMD EPYC).", "r²SCAN+rVV10 single point, 6 runs (spin-polarised): from 14 s (8 atoms, 72 k-points, light settings) to 22 s (8 atoms, 72 k-points) on 4 vCPUs (Intel Xeon), summing to 1.8 min.", "r²SCAN+rVV10 single point, 6 runs (spin-polarised, light settings): from 6 s (16 atoms, 36 k-points) to 33 s (32 atoms, 24 k-points) on 16 vCPUs (Intel Xeon), summing to 88 s.", "r²SCAN+rVV10 relaxation, 8 runs (spin-polarised): from 4 s (8 atoms, 72 k-points, 2 steps) to 87 s (32 atoms, 72 k-points, 2 steps) on 16 vCPUs, summing to 4.2 min.", "r²SCAN+rVV10 single point with band energies, 2 runs (16 atoms, 144 k-points, spin-polarised): 31 s (bands at 10 k-points) and 36 s (bands at 66 k-points) on 16 vCPUs (Intel Xeon).", "Together these used 1.9 vCPU-hours."]}}